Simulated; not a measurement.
{"series": "On fluorinated wurtzite ZnO(10-10), with 11.9 F per nm², a reagent hands one Br to one Zn atom, and leaves with one of the surface's halogen atoms", "what_changes": "the reagent", "about": "These values are gathered from the members' own records, and the series may have further members that aren't given here. A pair of members is compared in the methods that have both. The methods disagree on it if two put it in opposite orders, each by more than any stated margin, and it's otherwise too close to tell if one is within that margin. Signs are counted likewise. A percentage is null where the mean size is within the margin. Agreement between methods doesn't show that they're right.", "quantities": [{"quantity": "the barrier from the lowest earlier minimum on the surface to the saddle, in eV", "methods_and_checks": ["A model of a step in thermal atomic layer etching. Materials and reagents are varied systematically, so this pair needn't be a known or workable etch. A star marks what is bound to the surface. Each gas is the one written molecule, though some would condense or form dimers, as those of Al and Ga do strongly. Plane-wave PAW DFT on slabs in the DFT code, with no zero-point terms. A learned potential proposed the structures, r²SCAN+rVV10 converged them, and any other method is a single point on those. This sort missed our check against the temperatures at which chlorosilanes begin to exchange Cl for F on fluoride powders, which tests only an order. Over 14 cases, the path's highest point over the free reagent in r²SCAN+rVV10 put 16 of 22 like pairs (73%) in the measured order, where the mark was 75% and chance gives 50%. No other reagent or sort of surface was tested. Si(CH₃)₄, which doesn't react, lay above SiCl₄ on 5 of the 5 fluorides that have both values, where the mark was 5 of 6. No single step's measured barrier was found. RPBE has no dispersion term, so can put a state that dispersion binds, as it does a large adsorbed molecule, far too high. The methods' agreement is therefore also counted without it. A search with twice the effort and another seed led DFT to a highest saddle or a product over 0.1 eV lower in 8 of 28 repeated cases (by up to 1.19 eV), and to another sort of outcome in 3. On bare oxides alone, it found a lower one in 4 of 7. "], "members": [{"member": "BBr₃", "note": "F* + BBr₃ → Br* + BFBr₂. B goes to a bridging F of the same Zn atom. Another pose relaxed to a reacted state, so there may be an easier way. It's on the prepared surface, which can rebuild to a lower form. Its own record lists a doubt.", "r²SCAN+rVV10": 0.05, "HSE06-D3(BJ)": 0.1, "rev-vdW-DF2": 0.11, "RPBE": 0.25, "ωB97M-V": 0.06}, {"member": "HBr", "note": "F* + HBr → Br* + HF. H goes to a bridging F of the same Zn atom. The H–F bond is already made at the path's start, and its forming may have a barrier. It's on the prepared surface, which can rebuild to a lower form. Only a later part of the step has a saddle."}, {"member": "SiBr(CH₃)₃", "note": "F* + SiBr(CH₃)₃ → Br* + SiF(CH₃)₃. Si goes to a bridging F of the same Zn atom. It's on the prepared surface, which can rebuild to a lower form. Its own record lists a doubt. It counts from the gas bound at another site.", "r²SCAN+rVV10": 0.55, "HSE06-D3(BJ)": 0.69, "rev-vdW-DF2": 0.71, "RPBE": 1.34, "ωB97M-V": 0.56}, {"member": "SiBr₄", "note": "F* + SiBr₄ → Br* + SiFBr₃. Si goes to a bridging F of the same Zn atom. It's on the prepared surface, which can rebuild to a lower form. Its own record lists a doubt.", "r²SCAN+rVV10": 0.38, "HSE06-D3(BJ)": 0.43, "rev-vdW-DF2": 0.44, "RPBE": 0.82, "ωB97M-V": 0.42}, {"member": "TiBr₄", "note": "No reliable value was found."}], "agreement": {"margin": 0.03, "all methods but RPBE": {"on_each_member's_sign": {"agree": 3, "disagree": 0}, "on_each_pair's_order": {"agree": 3, "disagree": 0}}, "all methods": {"on_each_member's_sign": {"agree": 3, "disagree": 0}, "on_each_pair's_order": {"agree": 3, "disagree": 0}}, "HSE06-D3(BJ) against r²SCAN+rVV10": {"on_each_member's_sign": {"agree": 3, "disagree": 0}, "on_each_pair's_order": {"agree": 3, "disagree": 0}, "mean_difference": 0.08, "mean_absolute_difference_as_percent_of_the_mean_size": 24.5, "mean_absolute_difference_in_changes_between_members_as_percent_of_their_mean_size": 18.0}, "rev-vdW-DF2 against r²SCAN+rVV10": {"on_each_member's_sign": {"agree": 3, "disagree": 0}, "on_each_pair's_order": {"agree": 3, "disagree": 0}, "mean_difference": 0.0933, "mean_absolute_difference_as_percent_of_the_mean_size": 28.6, "mean_absolute_difference_in_changes_between_members_as_percent_of_their_mean_size": 20.0}, "ωB97M-V against r²SCAN+rVV10": {"on_each_member's_sign": {"agree": 3, "disagree": 0}, "on_each_pair's_order": {"agree": 3, "disagree": 0}, "mean_difference": 0.02, "mean_absolute_difference_as_percent_of_the_mean_size": 6.1, "mean_absolute_difference_in_changes_between_members_as_percent_of_their_mean_size": 6.0}, "RPBE against r²SCAN+rVV10": {"on_each_member's_sign": {"agree": 3, "disagree": 0}, "on_each_pair's_order": {"agree": 3, "disagree": 0}, "mean_difference": 0.477, "mean_absolute_difference_as_percent_of_the_mean_size": 145.9, "mean_absolute_difference_in_changes_between_members_as_percent_of_their_mean_size": 118.0}}}, {"quantity": "the largest rise on the whole way from the reactants to the products, any desorption included, in eV"}, {"quantity": "the saddle's energy from the gas, in eV", "methods_and_checks": ["A model of a step in thermal atomic layer etching. Materials and reagents are varied systematically, so this pair needn't be a known or workable etch. A star marks what is bound to the surface. Each gas is the one written molecule, though some would condense or form dimers, as those of Al and Ga do strongly. Plane-wave PAW DFT on slabs in the DFT code, with no zero-point terms. A learned potential proposed the structures, r²SCAN+rVV10 converged them, and any other method is a single point on those. This sort missed our check against the temperatures at which chlorosilanes begin to exchange Cl for F on fluoride powders, which tests only an order. Over 14 cases, the path's highest point over the free reagent in r²SCAN+rVV10 put 16 of 22 like pairs (73%) in the measured order, where the mark was 75% and chance gives 50%. No other reagent or sort of surface was tested. Si(CH₃)₄, which doesn't react, lay above SiCl₄ on 5 of the 5 fluorides that have both values, where the mark was 5 of 6. No single step's measured barrier was found. RPBE has no dispersion term, so can put a state that dispersion binds, as it does a large adsorbed molecule, far too high. The methods' agreement is therefore also counted without it. A search with twice the effort and another seed led DFT to a highest saddle or a product over 0.1 eV lower in 8 of 28 repeated cases (by up to 1.19 eV), and to another sort of outcome in 3. On bare oxides alone, it found a lower one in 4 of 7. "], "members": [{"member": "BBr₃", "note": "F* + BBr₃ → Br* + BFBr₂. B goes to a bridging F of the same Zn atom. Another pose relaxed to a reacted state, so there may be an easier way. It's on the prepared surface, which can rebuild to a lower form. Its own record lists a doubt.", "r²SCAN+rVV10": -0.49, "HSE06-D3(BJ)": -0.47, "rev-vdW-DF2": -0.26, "RPBE": 0.67, "ωB97M-V": -0.47}, {"member": "HBr", "note": "F* + HBr → Br* + HF. H goes to a bridging F of the same Zn atom. The H–F bond is already made at the path's start, and its forming may have a barrier. It's on the prepared surface, which can rebuild to a lower form. Only a later part of the step has a saddle."}, {"member": "SiBr(CH₃)₃", "note": "F* + SiBr(CH₃)₃ → Br* + SiF(CH₃)₃. Si goes to a bridging F of the same Zn atom. It's on the prepared surface, which can rebuild to a lower form. Its own record lists a doubt.", "r²SCAN+rVV10": -0.18, "HSE06-D3(BJ)": -0.11, "rev-vdW-DF2": 0.02, "RPBE": 1.15, "ωB97M-V": -0.16}, {"member": "SiBr₄", "note": "F* + SiBr₄ → Br* + SiFBr₃. Si goes to a bridging F of the same Zn atom. It's on the prepared surface, which can rebuild to a lower form. Its own record lists a doubt.", "r²SCAN+rVV10": -0.22, "HSE06-D3(BJ)": -0.24, "rev-vdW-DF2": 0.03, "RPBE": 1.28, "ωB97M-V": -0.17}, {"member": "TiBr₄", "note": "F* + TiBr₄ → Br* + TiFBr₃. Ti goes to a bridging F of the same Zn atom. The Ti–F bond is already made at the path's start, and its forming may have a barrier. No path was converged up to one of its minima, so a higher saddle may lie there. It's on the prepared surface, which can rebuild to a lower form. Its own record lists a doubt.", "r²SCAN+rVV10": -0.84, "HSE06-D3(BJ)": -0.93, "rev-vdW-DF2": -0.54, "RPBE": 0.58, "ωB97M-V": -0.81}], "agreement": {"margin": 0.03, "all methods but RPBE": {"on_each_member's_sign": {"agree": 2, "disagree": 0, "too_close_to_tell": 2}, "on_each_pair's_order": {"agree": 5, "disagree": 0, "too_close_to_tell": 1}}, "all methods": {"on_each_member's_sign": {"agree": 0, "disagree": 4}, "on_each_pair's_order": {"agree": 5, "disagree": 1}}, "HSE06-D3(BJ) against r²SCAN+rVV10": {"on_each_member's_sign": {"agree": 4, "disagree": 0}, "on_each_pair's_order": {"agree": 6, "disagree": 0}, "mean_difference": -0.005, "mean_absolute_difference_as_percent_of_the_mean_size": 11.6, "mean_absolute_difference_in_changes_between_members_as_percent_of_their_mean_size": 23.1}, "rev-vdW-DF2 against r²SCAN+rVV10": {"on_each_member's_sign": {"agree": 2, "disagree": 0, "too_close_to_tell": 2}, "on_each_pair's_order": {"agree": 5, "disagree": 0, "too_close_to_tell": 1}, "mean_difference": 0.245, "mean_absolute_difference_as_percent_of_the_mean_size": 56.6, "mean_absolute_difference_in_changes_between_members_as_percent_of_their_mean_size": 14.2}, "ωB97M-V against r²SCAN+rVV10": {"on_each_member's_sign": {"agree": 4, "disagree": 0}, "on_each_pair's_order": {"agree": 5, "disagree": 0, "too_close_to_tell": 1}, "mean_difference": 0.03, "mean_absolute_difference_as_percent_of_the_mean_size": 6.9, "mean_absolute_difference_in_changes_between_members_as_percent_of_their_mean_size": 4.4}, "RPBE against r²SCAN+rVV10": {"on_each_member's_sign": {"agree": 0, "disagree": 4}, "on_each_pair's_order": {"agree": 5, "disagree": 1}, "mean_difference": 1.35, "mean_absolute_difference_as_percent_of_the_mean_size": 312.7, "mean_absolute_difference_in_changes_between_members_as_percent_of_their_mean_size": 49.3}}}, {"quantity": "the adsorption energy, in eV", "methods_and_checks": ["A model of a step in thermal atomic layer etching. Materials and reagents are varied systematically, so this pair needn't be a known or workable etch. A star marks what is bound to the surface. Each gas is the one written molecule, though some would condense or form dimers, as those of Al and Ga do strongly. Plane-wave PAW DFT on slabs in the DFT code, with no zero-point terms. A learned potential proposed the structures, r²SCAN+rVV10 converged them, and any other method is a single point on those. This sort missed our check against the temperatures at which chlorosilanes begin to exchange Cl for F on fluoride powders, which tests only an order. Over 14 cases, the path's highest point over the free reagent in r²SCAN+rVV10 put 16 of 22 like pairs (73%) in the measured order, where the mark was 75% and chance gives 50%. No other reagent or sort of surface was tested. Si(CH₃)₄, which doesn't react, lay above SiCl₄ on 5 of the 5 fluorides that have both values, where the mark was 5 of 6. No single step's measured barrier was found. RPBE has no dispersion term, so can put a state that dispersion binds, as it does a large adsorbed molecule, far too high. The methods' agreement is therefore also counted without it. A search with twice the effort and another seed led DFT to a highest saddle or a product over 0.1 eV lower in 8 of 28 repeated cases (by up to 1.19 eV), and to another sort of outcome in 3. On bare oxides alone, it found a lower one in 4 of 7. "], "members": [{"member": "BBr₃", "note": "F* + BBr₃ → Br* + BFBr₂. The gas is bound as an adduct, by its B to the surface's F. It's on the prepared surface, which can rebuild to a lower form. Its own record lists a doubt.", "r²SCAN+rVV10": -1.3, "HSE06-D3(BJ)": -1.3, "rev-vdW-DF2": -1.0, "RPBE": 0.03, "ωB97M-V": -1.24}, {"member": "HBr", "note": "F* + HBr → Br* + HF. It's on the prepared surface, which can rebuild to a lower form. Its own record lists a doubt. Its path starts with one bond already parted, for which no saddle was located.", "r²SCAN+rVV10": -0.44, "HSE06-D3(BJ)": -0.38, "rev-vdW-DF2": -0.28, "RPBE": 0.29, "ωB97M-V": -0.36}, {"member": "SiBr(CH₃)₃", "note": "F* + SiBr(CH₃)₃ → Br* + SiF(CH₃)₃. It's on the prepared surface, which can rebuild to a lower form. Its own record lists a doubt.", "r²SCAN+rVV10": -0.73, "HSE06-D3(BJ)": -0.8, "rev-vdW-DF2": -0.68, "RPBE": -0.18, "ωB97M-V": -0.72}, {"member": "SiBr₄", "note": "F* + SiBr₄ → Br* + SiFBr₃. It's on the prepared surface, which can rebuild to a lower form. Its own record lists a doubt.", "r²SCAN+rVV10": -0.6, "HSE06-D3(BJ)": -0.67, "rev-vdW-DF2": -0.42, "RPBE": 0.46, "ωB97M-V": -0.6}, {"member": "TiBr₄", "note": "F* + TiBr₄ → Br* + TiFBr₃. The gas is bound as an adduct, by its Ti to the surface's O. A ligand has all but passed to the surface. It's on the prepared surface, which can rebuild to a lower form. Its own record lists a doubt.", "r²SCAN+rVV10": -1.86, "HSE06-D3(BJ)": -1.78, "rev-vdW-DF2": -0.98, "RPBE": 1.28, "ωB97M-V": -1.8}], "agreement": {"margin": 0.03, "all methods but RPBE": {"on_each_member's_sign": {"agree": 5, "disagree": 0}, "on_each_pair's_order": {"agree": 9, "disagree": 0, "too_close_to_tell": 1}}, "all methods": {"on_each_member's_sign": {"agree": 1, "disagree": 3, "too_close_to_tell": 1}, "on_each_pair's_order": {"agree": 4, "disagree": 6}}, "HSE06-D3(BJ) against r²SCAN+rVV10": {"on_each_member's_sign": {"agree": 5, "disagree": 0}, "on_each_pair's_order": {"agree": 10, "disagree": 0}, "mean_difference": 0.0, "mean_absolute_difference_as_percent_of_the_mean_size": 5.7, "mean_absolute_difference_in_changes_between_members_as_percent_of_their_mean_size": 12.1}, "rev-vdW-DF2 against r²SCAN+rVV10": {"on_each_member's_sign": {"agree": 5, "disagree": 0}, "on_each_pair's_order": {"agree": 9, "disagree": 0, "too_close_to_tell": 1}, "mean_difference": 0.314, "mean_absolute_difference_as_percent_of_the_mean_size": 31.8, "mean_absolute_difference_in_changes_between_members_as_percent_of_their_mean_size": 50.8}, "ωB97M-V against r²SCAN+rVV10": {"on_each_member's_sign": {"agree": 5, "disagree": 0}, "on_each_pair's_order": {"agree": 10, "disagree": 0}, "mean_difference": 0.042, "mean_absolute_difference_as_percent_of_the_mean_size": 4.3, "mean_absolute_difference_in_changes_between_members_as_percent_of_their_mean_size": 5.9}, "RPBE against r²SCAN+rVV10": {"on_each_member's_sign": {"agree": 1, "disagree": 3, "too_close_to_tell": 1}, "on_each_pair's_order": {"agree": 4, "disagree": 6}, "mean_difference": 1.36, "mean_absolute_difference_as_percent_of_the_mean_size": 138.1, "mean_absolute_difference_in_changes_between_members_as_percent_of_their_mean_size": 163.3}}}, {"quantity": "the reaction energy, in eV", "methods_and_checks": ["A model of a step in thermal atomic layer etching. Materials and reagents are varied systematically, so this pair needn't be a known or workable etch. A star marks what is bound to the surface. Each gas is the one written molecule, though some would condense or form dimers, as those of Al and Ga do strongly. Plane-wave PAW DFT on slabs in the DFT code, with no zero-point terms. A learned potential proposed the structures, r²SCAN+rVV10 converged them, and any other method is a single point on those. This sort missed our check against the temperatures at which chlorosilanes begin to exchange Cl for F on fluoride powders, which tests only an order. Over 14 cases, the path's highest point over the free reagent in r²SCAN+rVV10 put 16 of 22 like pairs (73%) in the measured order, where the mark was 75% and chance gives 50%. No other reagent or sort of surface was tested. Si(CH₃)₄, which doesn't react, lay above SiCl₄ on 5 of the 5 fluorides that have both values, where the mark was 5 of 6. No single step's measured barrier was found. RPBE has no dispersion term, so can put a state that dispersion binds, as it does a large adsorbed molecule, far too high. The methods' agreement is therefore also counted without it. A search with twice the effort and another seed led DFT to a highest saddle or a product over 0.1 eV lower in 8 of 28 repeated cases (by up to 1.19 eV), and to another sort of outcome in 3. On bare oxides alone, it found a lower one in 4 of 7. "], "members": [{"member": "BBr₃", "note": "F* + BBr₃ → Br* + BFBr₂. It's on the prepared surface, which can rebuild to a lower form. The surface after is in the lowest form that was found with the ligand on that atom, and not the path's own. r²SCAN+rVV10 chose that product, and in RPBE the path's own is lower. Its own record lists a doubt.", "r²SCAN+rVV10": -1.46, "rev-vdW-DF2": -1.36, "RPBE": -1.11, "HSE06-D3(BJ)": -1.54, "ωB97M-V": -1.47}, {"member": "HBr", "note": "F* + HBr → Br* + HF. It's on the prepared surface, which can rebuild to a lower form. The surface after is in the lowest form that was found with the ligand on that atom, and not the path's own. r²SCAN+rVV10 chose that product, and in RPBE the path's own is lower. Its own record lists a doubt.", "r²SCAN+rVV10": -0.77, "rev-vdW-DF2": -0.72, "RPBE": -0.49, "HSE06-D3(BJ)": -0.93, "ωB97M-V": -0.76}, {"member": "SiBr(CH₃)₃", "note": "F* + SiBr(CH₃)₃ → Br* + SiF(CH₃)₃. It's on the prepared surface, which can rebuild to a lower form. The surface after is in the lowest form that was found with the ligand on that atom, and not the path's own. r²SCAN+rVV10 chose that product, and in RPBE the path's own is lower. Its own record lists a doubt.", "r²SCAN+rVV10": -1.19, "rev-vdW-DF2": -1.11, "RPBE": -0.86, "HSE06-D3(BJ)": -1.23, "ωB97M-V": -1.17}, {"member": "SiBr₄", "note": "F* + SiBr₄ → Br* + SiFBr₃. It's on the prepared surface, which can rebuild to a lower form. The surface after is in the lowest form that was found with the ligand on that atom, and not the path's own. r²SCAN+rVV10 chose that product, and in RPBE the path's own is lower. Its own record lists a doubt.", "r²SCAN+rVV10": -1.32, "rev-vdW-DF2": -1.2, "RPBE": -0.95, "HSE06-D3(BJ)": -1.34, "ωB97M-V": -1.3}, {"member": "TiBr₄", "note": "F* + TiBr₄ → Br* + TiFBr₃. It's on the prepared surface, which can rebuild to a lower form. The surface after is in the lowest form that was found with the ligand on that atom, and not the path's own. r²SCAN+rVV10 chose that product, and in RPBE the path's own is lower. Its own record lists a doubt.", "r²SCAN+rVV10": -0.94, "rev-vdW-DF2": -0.89, "RPBE": -0.71, "ωB97M-V": -0.98}]}]}